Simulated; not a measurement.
{"reaction": "VFCl3 → VCl3 + F", "what": "Loss of F from trichlorofluorovanadium as a radical, in the gas", "about": "Each species is calculated as one uncharged molecule in vacuum, in its lowest form found, whatever its form in a real solid, liquid or vapour. Molecules are chosen to fill series, and some have never been made.", "series": ["Loss of F from MFCl3 as a radical, in the gas", "Loss of X from VCl3X as a radical, in the gas"], "method": {"program": "The DFT code, in Gaussian basis sets, with all electrons and scalar relativity (X2C).", "structures": "Shapes, conformers and spins were searched with the learned potential OrbMol-v2. The lowest few of each spin were then relaxed in PBE0-D3(BJ), which also gave the harmonic vibrations. That used x2c-TZVPPall on C and H, and the energies' basis on other atoms.", "energies": "Single points on those structures, each with a search for lower electronic states, in x2c-TZVPPall (quadruple zeta from K on) with added diffuse functions, and with no counterpoise correction. Open shells are unrestricted, and so is a singlet where that lowers it. Each species has the spin that is lowest in ωB97M-V, which is the main method. ωB97M(2) is a double hybrid. Its second-order term can fail badly for a partly filled d shell, above all in the first row.", "CCSD(T)": "On restricted Hartree–Fock orbitals, in x2c-TZVPPall, plus MP2's change on going to x2c-QZVPPall with added diffuse functions. Hf to Hg instead have cc-pwCVTZ-PP and cc-pwCVQZ-PP, with core potentials. The valence is correlated, with any shells just under it, and the rest is frozen. It isn't extrapolated to a complete basis. Where CCSD(T)'s reference wasn't Hartree–Fock's lowest determinant, both runs of MP2 kept that reference, by maximum overlap. ", "thermal_terms": "An ideal gas at 1 bar, of rigid rotors with PBE0-D3(BJ)'s unscaled harmonic vibrations. The entropy of modes under about 100 cm⁻¹ is damped by Grimme's formula. Only one conformer counts, so entropies and free energies of floppy molecules are rough. All the methods share these terms, and the spin–orbit shift.", "charges_and_bond_orders": "Intrinsic charges and spin populations come from the DFT code's own form of intrinsic atomic orbitals, and bond orders are Wiberg–Mayer indices in similar orbitals.", "spin_orbit_coupling": "Only degenerate radicals' first-order lowering is counted, from their PBE0 orbitals, or for a free atom from the DFT code's built-in PBE atom."}, "check_against_measurements": "On 30 measured transition metals' bond enthalpies (nearly all to F, Cl or methyl, and none of them to Zr or Hf), ωB97M-V is off by a mean of 18 kJ/mol (4.8%), and passes the marks that were set beforehand. Its changes between like molecules are 23% off, and 47 of the 49 clear ones have the right sign. The other methods' mean errors are PBE0-D3(BJ) 3.7%, r²SCAN-D4 6.2%, ωB97M(2) 5.3%, CCSD(T) 3.8% on 25. CCSD(T)'s leaves out 1 case with a free Cu atom or opposed spins, withheld by a rule made after this check showed that such values can be far off.", "check_of_the_search": "Of 139 random reactions that were searched again, with 2.5 times the effort and other random starts, 0 of 263 species and 2 of 32 saddles came out over 4 kJ/mol lower. The largest fall in a barrier was 41 kJ/mol (13%). The reaction enthalpies moved by a mean of 0.1 kJ/mol (0.04%). That leaves out 1 whose repeat hadn't ended.", "doubts": ["Some of these results are doubtful; see the notes after them."], "products_less_reactants": {"enthalpy_at_298_K_kJ_per_mol": {"ωB97M-V": 422.3, "PBE0-D3(BJ)": 428.5, "r²SCAN-D4": 479.1, "ωB97M(2)": 452.9, "CCSD(T)": 440.0}, "agreement": "The 5 values agree on its sign. They span 57 kJ/mol, or 13% of ωB97M-V's.", "its_parts_kJ_per_mol": {"ωB97M-V electronic energy": 428.0, "spin–orbit shift": -2.2, "PBE0-D3(BJ) zero-point energy": -7.2, "heating to 298 K": 3.7}, "PBE0-D3(BJ)_entropy_at_298_K_J_per_mol_K": 133, "ωB97M-V_Gibbs_energy_at_1_bar_kJ_per_mol": {"298 K": 383, "500 K": 355, "700 K": 328}, "D3(BJ)_dispersion's_part_of_PBE0's_value_kJ_per_mol": 3.8}, "the_broken_bond_in_PBE0-D3(BJ)": {"ligand": "F", "distances_Å": {"V–F": 1.708}, "bond_order": 0.9, "relaxed_force_constant_N_per_m": 486, "ligand's_intrinsic_charge_e": -0.42, "ligand's_Bader_charge_e": -0.58, "electronic_energy_to_part_the_unrelaxed_fragments_kJ_per_mol": 471, "their_relaxation_afterwards_kJ_per_mol": {"the rest": -37, "the ligand": 0}}, "ceilings_on_the_rate": {"method": "A rough ceiling, as no path was searched: the equilibrium constant, times the rate at which the two products would rejoin if every collision of hard spheres 5 Å across did so, and at most kT/h. A barrier to rejoining, a change of spin or the need to line up makes the real rate lower, perhaps by powers of ten. It's the forward rate alone, in the high-pressure limit, so a small molecule at a reactor's pressure can be far slower, and a surface far faster. The rates aren't checked against measurements, and an error of 10 kJ/mol changes one 8-fold at 300 °C. The methods share their entropies, whose error can be tenfold too, and isn't in the spread.", "200 °C": {"log10_of_the_rate_per_s": {"ωB97M-V": -29.7, "PBE0-D3(BJ)": -30.3, "r²SCAN-D4": -35.9, "ωB97M(2)": -33.0, "CCSD(T)": -31.6}, "spread_across_methods_in_powers_of_ten": 6.3, "in_ωB97M-V": {"set_by": "the products' parting", "ΔH_kJ_per_mol": 423, "log10_of_the_prefactor_of_exp(−ΔH/RT)_per_s": 17.0}}, "300 °C": {"log10_of_the_rate_per_s": {"ωB97M-V": -21.5, "PBE0-D3(BJ)": -22.1, "r²SCAN-D4": -26.7, "ωB97M(2)": -24.3, "CCSD(T)": -23.2}, "spread_across_methods_in_powers_of_ten": 5.2, "in_ωB97M-V": {"set_by": "the products' parting", "ΔH_kJ_per_mol": 423, "log10_of_the_prefactor_of_exp(−ΔH/RT)_per_s": 17.0}}, "400 °C": {"log10_of_the_rate_per_s": {"ωB97M-V": -15.8, "PBE0-D3(BJ)": -16.3, "r²SCAN-D4": -20.3, "ωB97M(2)": -18.2, "CCSD(T)": -17.2}, "spread_across_methods_in_powers_of_ten": 4.4, "in_ωB97M-V": {"set_by": "the products' parting", "ΔH_kJ_per_mol": 423, "log10_of_the_prefactor_of_exp(−ΔH/RT)_per_s": 17.0}}}, "species": [{"species": "VFCl3", "name": "trichlorofluorovanadium", "formula": "Cl3FV", "spin": "doublet", "⟨S²⟩_in_ωB97M-V": 0.758, "starts_relaxed": {"by the learned potential": 16, "by DFT, until clearly higher": 5}, "in_PBE0-D3(BJ)": {"bonds_to_the_centre": [{"ligand": "F", "count": 1, "distances_Å": {"V–F": 1.708}, "bond_order": 0.9, "relaxed_force_constant_N_per_m": 486, "ligand's_intrinsic_charge_e": -0.42}, {"ligand": "Cl", "count": 3, "distances_Å": {"V–Cl": 2.127}, "bond_order": 1.04, "relaxed_force_constant_N_per_m": 275, "ligand's_intrinsic_charge_e": -0.3}], "angles_degrees": {"Cl–V–Cl": [107, 109], "Cl–V–F": [105, 114]}, "centre's_charge_e": {"intrinsic": 1.33, "Bader": 2.01}, "centre's_intrinsic_spin_population": 0.99, "dipole_moment_D": 0.35, "highest_filled_level_eV": -8.22, "orbital_gap_eV": 3.45, "zero_point_energy_kJ_per_mol": 17.0, "entropy_at_298_K_J_per_mol_K": 367, "strongest_harmonic_infrared_bands_[cm⁻¹,km/mol]": [[124, 9], [424, 10], [487, 173], [509, 128], [781, 178]], "atoms_Å": "V 0.000 0.000 0.000; F 0.782 -1.305 -0.776; Cl 1.012 1.857 -0.227; Cl -0.019 -0.514 2.068; Cl -2.005 0.304 -0.643"}}, {"species": "VCl3", "name": "vanadium trichloride", "formula": "Cl3V", "spin": "triplet", "⟨S²⟩_in_ωB97M-V": 2.016, "spins_tried": ["singlet", "triplet"], "electronic_energies_of_other_low_spins_over_this_one_kJ_per_mol": {"broken-symmetry singlet (a mixture of spins, with ⟨S²⟩ = 0.93 in ωB97M-V)": {"ωB97M-V": 37.4, "PBE0-D3(BJ)": 37.2, "r²SCAN-D4": 33.5, "ωB97M(2)": 37.1}}, "starts_relaxed": {"by the learned potential": 22, "by DFT, until clearly higher": 10}, "in_PBE0-D3(BJ)": {"bonds_to_the_centre": [{"ligand": "Cl", "count": 1, "distances_Å": {"V–Cl": 2.143}, "bond_order": 0.99, "relaxed_force_constant_N_per_m": 260, "ligand's_intrinsic_charge_e": -0.38}, {"ligand": "Cl", "count": 2, "distances_Å": {"V–Cl": 2.154}, "bond_order": 0.94, "relaxed_force_constant_N_per_m": 244, "ligand's_intrinsic_charge_e": -0.4}], "angles_degrees": {"Cl–V–Cl": [114, 123]}, "centre's_charge_e": {"intrinsic": 1.19, "Bader": 1.69}, "centre's_intrinsic_spin_population": 2.1, "dipole_moment_D": 0.61, "highest_filled_level_eV": -7.94, "orbital_gap_eV": 3.92, "zero_point_energy_kJ_per_mol": 9.8, "entropy_at_298_K_J_per_mol_K": 342, "strongest_harmonic_infrared_bands_[cm⁻¹,km/mol]": [[457, 253], [515, 155]], "atoms_Å": "V 0.000 0.000 0.000; Cl -0.416 1.037 -1.829; Cl -1.446 -0.212 1.583; Cl 1.902 -0.922 0.418"}}, {"species": "F", "name": "fluorine atom", "formula": "F", "smiles": "[F]", "spin": "doublet", "⟨S²⟩_in_ωB97M-V": 0.752}], "notes_on_the_results": {"doubts": ["The DFT code warned of VCl3 in CCSD(T) (reference not lowest), so that method's value is less sure."]}, "run_times": ["search over shapes, conformers and spins, with the learned potential OrbMol-v2, 2 runs (4 to 5 atoms): 16 to 21 s each on 4 vCPUs (AMD EPYC).", "PBE0-D3(BJ) relaxations and vibrations, in the DFT code, 3 runs (1 to 5 atoms): 4 to 1,504 s each on 4 vCPUs (AMD EPYC).", "single points in four functionals, with PBE0's charges and bond orders, in the DFT code, 4 runs (1 to 5 atoms): 3 to 205 s each on 4 vCPUs (AMD EPYC).", "CCSD(T) in a triple-zeta basis, and MP2 in a quadruple-zeta one, in the DFT code, 3 runs (4 to 5 atoms): 138 to 546 s each on 8 vCPUs (AMD EPYC).", "CCSD(T) in a triple-zeta basis, and MP2 in a quadruple-zeta one, in the DFT code (1 atoms): 4 s on 4 vCPUs (AMD EPYC).", "PBE0-D3(BJ) single points of the two unrelaxed fragments, in the DFT code (4 atoms): 24 s on 4 vCPUs (AMD EPYC)."]}